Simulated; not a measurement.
{"fragment": "Sc(CH3CH(CH2)CH3)Cl2", "formula": "ScC4H9Cl2", "abbreviations": {"CH3CH(CH2)CH3": "isobutyl, C4H9"}, "face": "Al₃Sc(111)", "about": "Part of a network of reactions for the thermal atomic layer deposition of Al3Sc on itself. The slab was cut from the crystal at rev-vdW-DF2's lattice (a = 4.094 Å), and is 7.3 Å thick, with its lowest 50% of atoms held and Al and Sc outermost. In rev-vdW-DF2 it had the lowest surface energy of 9 endings of 5 low-index faces that aren't polar, each in its smallest cell, at chemical potentials midway between those of the film's equilibria with its two neighbouring solids. In rev-vdW-DF2's tests of this slab with Cl, CO and an adatom, a finer k-mesh than the energies' moved an energy of adsorption by up to 0.03 eV (2.3%), a wider cell (where the site was the same) by 0.04 eV (2.8%), and more held layers by 0.11 eV (7.6%), where the percentages are of those energies' mean size.", "method": "Plane-wave PAW DFT. rev-vdW-DF2 made the structures and vibrations, from starts that learned potentials proposed, and r²SCAN+rVV10, optB88-vdW and RPBE are single points on those structures. optB88-vdW is close kin to rev-vdW-DF2, so their agreement shows little, and RPBE has no dispersion, so it binds large fragments too weakly. A star marks what is adsorbed. Each fragment is alone in its cell on a clean face, where a film that grows is crowded and rough. Energies are electronic, with no zero-point energy unless they say so. The slab is Al48Sc16, with its lowest 32 atoms held, in a cell of 1.16 nm² by 27.5 Å, with a dipole correction. Its k-mesh is 2×2 shifted for structures and 3×3 shifted for energies, which are extrapolated from a Gaussian smearing of 0.2 eV. Each energy had a search for lower electronic states. rev-vdW-DF2's also tested for a magnet, and the other methods have spin only where it found one. Free molecules and solids were relaxed in rev-vdW-DF2 too, in cells and meshes of their own, and each method has one cutoff for them and the slab. Atoms count as bonded within 1.22 times the sum of their covalent radii plus 0.1 Å, and hollows of different stacking aren't told apart. Wavenumbers are with the slab held still, so by the reduced mass the stretch of a bond to one of its atoms is too low, by up to about half where that atom is much the lighter.", "search": "The learned potential PET-MAD relaxed 112 starts, which were made by docking it at random sites. It then tried 96 changes to the lowest. Another learned potential relaxed 144 more starts. DFT relaxed 5 of the proposed structures.", "known_errors": ["Against 9 binding energies of H, O and small molecules on Ru, Rh and Ir, derived from measurements, the mean absolute error was 0.33 eV (29% of the mean size) in rev-vdW-DF2, 0.49 (43%) in r²SCAN+rVV10, 0.33 (29%) in optB88-vdW and 0.29 (25%) in RPBE. In rev-vdW-DF2, all of them were too strong. RPBE's error is mostly that of NH₃ and two alkanes, which it binds too weakly or not at all. In rev-vdW-DF2, 7 differences between them of over 0.2 eV (0.61 on average) were 25% off, and 100% had the right sign. So rev-vdW-DF2 missed our pass mark (0.2 eV and 25%, with differences under 50% off and 85% right in sign). Trends between faces are barely tested. No measured case had a halogen, a precursor or a large ligand, or was on Mo or a compound.", "In all 26 whole reactions that were checked against tabulated enthalpies (of metal halides, carbonyls and RuO₄), all four methods put the way from the gaseous precursor to the film too far uphill, by a mean 1.6 to 1.9 eV a molecule (47% to 57% of the mean size). Their spread doesn't show this error, and how it's shared among the steps is unknown.", "A random 75 early fragments were searched again, about three times as hard and from another seed. In rev-vdW-DF2 that found a state over 0.1 eV lower (3% of a mean formation energy) in 6 of them, by at most 0.8 eV. The larger ones among them had had about 50 to 65 starts on PET-MAD, where later ones have 112."], "first_starts_that_became_something_else_on_PET-MAD": {"ScCl2* + CH3CH(CH2)CH3*": 1}, "formation_energy_eV": {"reaction": "Sc(solid) + 4 CH4(g) + 2 HCl(g) → Sc(CH3CH(CH2)CH3)Cl2* + 4.5 H2(g)", "rev-vdW-DF2": -2.98, "r²SCAN+rVV10": -3.0, "optB88-vdW": -3.26, "RPBE": -1.0, "range": "2.26 eV, 88% of their mean size (0.28 eV without RPBE)", "signs": "agree"}, "in_rev-vdW-DF2": {"bonded": "Sc to 3 Al and 1 Sc; C to 1 Sc; H to 1 Sc; Cl to 1 Sc (×2)", "bonds_to_the_slab_Å": {"Sc1–Al(s)": [2.82, 2.83, 2.9], "Sc1–Sc(s)": [3.54], "C2–Sc(s)": [2.59], "H4–Sc(s)": [2.26], "Cl15–Sc(s)": [2.58], "Cl16–Sc(s)": [2.62]}, "own_bonds_Å": {"Sc1–C2": 2.28, "Sc1–C5": 2.67, "C2–C5": 1.54, "Sc1–H6": 2.22, "C5–C7": 1.53, "C5–C11": 1.53, "Sc1–Cl15": 2.55, "Sc1–Cl16": 2.52}, "bader_charge_e": -0.53, "bader_charges_e": {"Sc1": 1.53, "C2": -0.51, "C5": 0.04, "C7": 0.03, "C11": 0.02, "Cl15": -0.74, "Cl16": -0.74}, "work_function_eV": {"clean": 4.43, "with_it": 4.22}, "d_band_centre_of_the_bonded_atoms_when_clean_eV": 1.95, "largest_move_of_a_slab_atom_Å": 0.34, "wavenumbers_cm-1": "44 54 63 73 83 97 102 123 137 155 173 192 228 252 266 272 291 360 398 457 555 788 895 921 944 992 1013 1130 1155 1193 1251 1341 1351 1374 1395 1425 1434 1447 1451 2623 2778 2890 2926 2935 2991 3001 3009 3014", "poses_and_their_eV_above_it_on_the_structures_mesh": [["Sc to 3 Al and 1 Sc; C to 1 Sc; H to 1 Sc; Cl to 1 Sc (×2)", 0.0], ["Sc to 3 Al and 1 Sc; C to 1 Sc; H to 1 Sc; Cl to 1 Sc (×2)", 0.07], ["Sc to 3 Al; H to 1 Sc; Cl to 1 Sc (×2)", 0.12], ["Sc to 3 Al; H to 1 Sc; Cl to 1 Sc (×2)", 0.15]], "structure_Å": "Sc1 0.00 0.00 1.89; C2 2.02 -0.86 2.53; H3 2.50 0.12 2.73; H4 2.86 -1.57 2.36; C5 1.30 -1.34 3.80; H6 0.33 -0.77 3.95; C7 2.10 -1.03 5.07; H8 3.05 -1.58 5.05; H9 2.33 0.04 5.14; H10 1.54 -1.33 5.98; C11 0.91 -2.82 3.72; H12 0.29 -3.04 2.84; H13 1.82 -3.43 3.65; H14 0.35 -3.13 4.62; Cl15 -2.17 -1.16 2.55; Cl16 0.02 2.42 2.58; Sc(s) 2.65 -1.52 0.11; Al(s) -0.13 -1.79 -0.29; Al(s) -1.71 1.00 -0.23; Al(s) 1.49 1.02 -0.30; Sc(s) -2.94 -1.55 0.12; Sc(s) -0.11 3.33 0.13"}, "run_times": ["a search for a fragment's poses with the learned potential PET-MAD (80 atoms): 617 s on 16 vCPUs (AMD EPYC).", "relaxations with a learned potential, and not DFT (80 atoms): 30 s on one shared H100.", "rev-vdW-DF2 relaxation of a slab, 6 runs (64 to 80 atoms): 17 to 355 s each on 16 vCPUs (AMD EPYC, Intel Xeon).", "rev-vdW-DF2 single point on a slab, with a search for lower electronic states, 3 runs (64 to 80 atoms): 16 to 491 s each on 16 vCPUs (AMD EPYC, Intel Xeon).", "r²SCAN+rVV10 single point on a slab, with a search for lower electronic states, 2 runs (64 to 80 atoms): 87 to 99 s each on 16 vCPUs (AMD EPYC).", "optB88-vdW single point on a slab, with a search for lower electronic states, 2 runs (64 to 80 atoms): 23 to 53 s each on 16 vCPUs (AMD EPYC, Intel Xeon).", "RPBE single point on a slab, with a search for lower electronic states, 2 runs (64 to 80 atoms): 19 to 21 s each on 16 vCPUs (AMD EPYC).", "rev-vdW-DF2 force constants of an adsorbate by finite differences in the DFT code, 3 runs (80 atoms): 290 to 337 s each on 16 vCPUs (AMD EPYC)."]}